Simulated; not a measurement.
{"formula": "Cu2InAlTe4", "space_group": "I-4", "property": "surface energy and band edges", "of": {"face": "(0 0 1)", "terminations": ["half a plane of CuIn, with 2 Te at 1.59 Å beneath it as cut", "half a plane of CuIn, with 2 Te at 1.59 Å beneath it as cut"]}, "method": {"name": "r²SCAN+rVV10 on a slab, with HSE06 for the band edges that are marked so", "program": "dft", "known_error": "In our tests on ten faces, ionisation energies were on average 0.4 eV off in HSE06 and 0.8 in r²SCAN, and up to 1.1 and 1.7 too low (MgO), and seven faces' affinities 0.3 and 0.4 eV off on average, and up to 0.9 and 1.2; the surface energy is untested."}, "notes": ["The band edges are the crystal's own, and leave out the face's states in the gap, which either side may hold.", "The cut leaves half of one plane on each side, and a face that ends in a whole plane can have very different values.", "The cut breaks 5.4 Cu–Te (2.56 Å) and 5.4 In–Te (2.80 Å) bonds per nm², for the two new faces together.", "The slab's two sides end in the same planes, but their atoms may lie differently, so its energy and stress are their means, and any pair of numbers has one for each.", "The slab is bare and stoichiometric. A learned potential (PET-OMat) chose its cut and starting positions, from which r²SCAN+rVV10 relaxed it, with its middle held. A reconstruction may have been missed.", "The remaining notes are on the crystal's structure and ground state.", "r²SCAN+rVV10 puts Cu's and Ag's filled d levels too high, so such a compound's gap is typically 0.6 to 1.1 eV too narrow, and can close.", "With spin–orbit coupling a gap in r²SCAN+rVV10 is usually too narrow, so it needn't be nearer the real one than the gap without."], "caution": "Some of these results are doubtful; see the notes after them.", "structure": {"cell": {"a": 6.106, "c": 12.182}, "sites": [["Cu", "2a", 0, 0, 0], ["Cu", "2c", 0, 0.5, 0.25], ["In", "2b", 0, 0, 0.5], ["Al", "2d", 0, 0.5, 0.75], ["Te", "8g", 0.2286, 0.2372, 0.1303]], "relaxed_in": "r²SCAN+rVV10", "starting_structure": "a calculated one, made by putting other elements into a structure from the Materials Project or the Crystallography Open Database and relaxing it with the learned potential PET-OMat", "slab": {"atoms": 64, "thickness_A": 24.4, "surface_cell": {"a": 8.64, "b": 8.64, "gamma": 90.0}}}, "values": {"mean_surface_energy_J_per_m2": 0.63, "ionisation_energy_eV": [4.57, 4.95], "electron_affinity_eV": [3.58, 3.96], "ionisation_energy_hse06_eV": [4.9, 5.2], "electron_affinity_hse06_eV": [3.35, 3.64], "empty_surface_states_below_conduction_bottom_eV": 0.82, "mean_tensile_surface_stress_averaged_over_directions_N_per_m": 0.7, "outer_atoms_move_out_from_slab_middle_A": [{"Cu": -2.22, "In": 0.21}, {"Cu": -1.68, "In": -1.37}]}, "ground_state": {"method": "r²SCAN+rVV10", "program": "dft", "energy_above_hull_meV_per_atom": 2, "magnetic_order": "none"}, "notes_on_the_results": {"notes": ["Relaxing forms new Cu–Cu bonds of 2.50 Å.", "It moves Cu atoms by up to 2.4 Å, so the values are of a face that has rearranged, and may no longer end as it was cut.", "The slab has a gap of at most 0.2 eV, because its faces have states of their own or charge passes between them. Moments or a larger reconstruction could widen the gap and lower the energy.", "HSE06 was run on a mesh that is coarse for a slab with no gap, so its band edges are less sure.", "The values leave out spin–orbit coupling, which takes the crystal's gap from 0.99 to 0.81 eV, and can move both band edges.", "Another cut of this face, which the learned potential puts about as low or lower, wasn't calculated to the end or failed a check."]}, "run_times": {"this_property": ["The learned potential PET-OMat, first guess at the structure, which DFT may not use (8 atoms): 9 s on 4 vCPUs (AMD EPYC).", "The learned potential PET-OMat, screening and relaxations of candidate slabs, 3 runs (at most 128 atoms): from 55 s (1 face) to 4.2 min (14 faces) on 16 vCPUs, summing to 6.4 min.", "r²SCAN+rVV10 single point, 22 runs: from 18 s (24 atoms, 9 k-points, cell with vacuum) to 3.0 min (64 atoms, 49 k-points, cell with vacuum) on 16 vCPUs (AMD EPYC), summing to 20 min.", "r²SCAN+rVV10 single point, 3 runs (8 atoms): from 18 s (128 k-points) to 21 s (150 k-points) on 4 vCPUs (AMD EPYC), summing to 58 s.", "r²SCAN+rVV10 relaxation in a fixed cell, 8 runs (cell with vacuum): from 35 s (24 atoms, 9 k-points, 5 steps) to 2.8 min (64 atoms, 9 k-points, 8 steps) on 16 vCPUs (AMD EPYC), summing to 10 min.", "r²SCAN+rVV10 single point with band energies, 4 runs (bands at 20 k-points, cell with vacuum): from 81 s (32 atoms, 20 k-points) to 4.7 min (64 atoms, 16 k-points) on 16 vCPUs (AMD EPYC), summing to 9.2 min.", "r²SCAN+rVV10 single point with band energies (8 atoms, 75 k-points, bands at 1 k-point): 7 s on 4 vCPUs (AMD EPYC).", "HSE06 single point with band energies (8 atoms, 75 k-points, bands at 2 k-points): 34 s on 16 vCPUs (AMD EPYC).", "HSE06 single point, 3 runs (24 atoms, 9 k-points, cell with vacuum): 9.8 to 11 min each on 16 vCPUs (AMD EPYC), summing to 32 min.", "HSE06 single point (48 atoms, 4 k-points, cell with vacuum): 33 min on 32 vCPUs (AMD EPYC).", "Together these used 39 vCPU-hours.", "These runs were for 5 cuts of its faces together."]}}